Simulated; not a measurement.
{"material": "Ti₅Si₃ on GaSb(001)", "family": "semiconductors under one contact", "design": {"semiconductor": "GaSb", "face": "(001)", "contact": "Ti5Si3"}, "name": "Ti₅Si₃ on GaSb(001)", "semiconductor": "GaSb", "semiconductor_face": "(001)", "contact": "Ti5Si3", "contact_structure": "Mn₅Si₃ type", "contact_space_group": "P6_3/mcm", "spin": "none, so any magnetic order is left out", "terminating_element": null, "segregated_element": null, "method": "Periodic cells of alternating semiconductor and contact, each with two interfaces and its own orientation of the contact, which takes the strain. The learned potential PET-MAD chose each cell's endings and arrangement. Our DFT code then relaxed all but the semiconductor's middle in r²SCAN (PAW, 480 eV). A barrier joins r²SCAN's Fermi level to the bulk's HSE06 band edges through the electrostatic potential in that middle, with spin–orbit coupling in the valence edge. It and the interface energy are means of the cell's two interfaces. The interface energy is against the bulk semiconductor and the strained contact, whose strain energy is the learned potential's, at the chemical potentials given, and against the pure element for any added atoms. A relaxation has settled once its forces are under 0.12 eV/Å and the next step promises under 0.03 eV, or once they are under 0.35 eV/Å and two steps have gained under 0.03 eV.", "check_against_measurements": {"summary": "The calculated electron barriers were compared with 84 published values, for cleanly laid metals and a few silicides on 16 semiconductors, and their difference between two semiconductors under one contact was 0.42 eV off (root mean square), or 0.38 eV without two partly finished cases. Diamond, SiC, GaN and ZnO were then set aside, as their barriers had been 0.6 to 1.2 eV off in separate checks of changing the contact, and on the other eleven it was 0.30 eV off, against 0.58 eV for predicting none, with barriers that were 0.16 eV too low on average, and nearly 0.4 eV on ZnS, ZnTe and CdTe. The difference between two contacts on one III–V crystal was worse than predicting none, and so was that between two nitrides or other such compounds on Si or Ge. On Ge, counting a later comparison, six of the seven contacts that were calculated under 0.35 eV measure 0.49 to 0.60. The ordered alloys, InAs, GaSb, AlSb, AlP, BP, BAs, BeTe, CdSe, the polar faces of CdS, compound contacts on any of these but Si and Ge, hole barriers, interface energies and the effect of changing the face are unchecked.", "properties": {"electron barrier": {"bar": "missed, with an error in a change of 0.42 eV, against a bar of 0.40 and 1.50 for predicting no change, once two partly finished cases are counted", "least_change_taken_as_resolved": "0.45 eV"}}, "failed": {"a barrier's change between two contacts on one III–V crystal": "an error in a change of 0.22 eV, against a bar of 0.40 and 0.17 for predicting no change", "a barrier's change between two nitrides or other such compounds on Si or Ge": "an error in a change of 0.36 eV, against a bar of 0.40 and 0.26 for predicting no change"}}, "notes": ["every interface is clean and at 0 K; the search lets the outer 3 to 4 Å of each crystal mix, which for a reactive metal can take up most or all of the contact, as that may be only 11 Å thick", "the search is short and can miss the lowest arrangement, and the barriers have no image lowering or band bending", "the k-mesh is shifted to leave out the zone's centre, so states at a band's very edge aren't sampled; a negative barrier means that the Fermi level lies in the band, and its size is rough", "VASP supplied the band edges' small steps from the k-mesh to the true extrema, and the spin–orbit shift"], "caution": "Some of these results are doubtful; see the notes after them.", "electron_barrier_eV": 0.45, "hole_barrier_eV": 0.09, "hse06_band_gap_eV": 0.54, "interface_energy_J_per_m2": 1.02, "values_are": "means over the cells", "cells_without_a_result": 0, "barrier_standard_error_eV": 0.1, "barrier_standard_error_is": "from the 0.14 eV by which such a contact's cells usually scatter", "chemical_potentials_against_the_elements_eV": {"Ga": -0.23, "Sb": -0.23, "Ti": -0.65, "Si": -1.08}, "cells": [{"contact_face": "(10-10)", "contact_strains_percent": [3.2, -4.2], "area_angstrom2": 112.8, "formula": "Ga54Sb54Si48Ti85", "electron_barrier_eV": 0.53, "hole_barrier_eV": 0.0, "interface_energy_J_per_m2": 1.2, "rough_electron_barriers_at_the_semiconductors_upper_and_lower_faces_from_the_field_in_its_middle_eV": [0.6, 0.47], "k_mesh": [4, 2, 1], "largest_force_eV_per_angstrom": 0.096, "relaxation_settled": true, "thickest_mixed_layer_angstrom": 0.4, "contact_atoms": 133, "contact_atoms_over_3.6_angstrom_from_the_semiconductors": 97, "structure_from_the_learned_potential": {"lattice_angstrom": [[8.672, 0.0, 0.0], [0.0, 13.008, 0.0], [4.058, 4.302, 44.804]], "species": ["Ti", "Ti", "Ti", "Ti", "Ti", "Ti", "Ti", "Ti", "Ti", "Ti", "Ti", "Ti", "Si", "Si", "Si", "Si", "Si", "Si", "Si", "Si", "Si", "Si", "Si", "Si", "Ti", "Ti", "Ti", "Ti", "Ti", "Ti", "Ti", "Ti", "Ti", "Ti", "Ti", "Ti", "Sb", "Sb", "Sb", "Sb", "Sb", "Ga", "Sb", "Ga", "Ga", "Ga", "Ga", "Ga", "Sb", "Sb", "Sb", "Sb", "Sb", "Sb", "Ga", "Ga", "Ga", "Ga", "Ga", "Ga", "Sb", "Sb", "Sb", "Sb", "Sb", "Sb", "Ga", "Ga", "Ga", "Ga", "Ga", "Ga", "Sb", "Sb", "Sb", "Sb", "Sb", "Sb", "Ga", "Ga", "Ga", "Ga", "Ga", "Ga", "Sb", "Sb", "Sb", "Sb", "Sb", "Sb", "Ga", "Ga", "Ga", "Ga", "Ga", "Ga", "Sb", "Sb", "Sb", "Sb", "Sb", "Sb", "Ga", "Ga", "Ga", "Ga", "Ga", "Ga", "Sb", "Sb", "Sb", "Sb", "Sb", "Sb", "Ga", "Ga", "Ga", "Ga", "Ga", "Ga", "Sb", "Sb", "Sb", "Sb", "Sb", "Sb", "Ga", "Ga", "Ga", "Ga", "Ga", "Ga", "Sb", "Sb", "Sb", "Sb", "Sb", "Ga", "Ga", "Ti", "Sb", "Ga", "Ga", "Ga", "Ga", "Ti", "Ti", "Ti", "Ti", "Ti", "Ti", "Ti", "Ti", "Ti", "Ti", "Ti", "Ti", "Si", "Si", "Si", "Si", "Si", "Si", "Si", "Si", "Si", "Si", "Si", "Si", "Ti", "Ti", "Ti", "Ti", "Ti", "Ti", "Ti", "Ti", "Ti", "Ti", "Ti", "Ti", "Si", "Si", "Si", "Si", "Si", "Si", "Ti", "Ti", "Ti", "Ti", "Ti", "Ti", "Ti", "Ti", "Ti", "Ti", "Ti", "Ti", "Ti", "Ti", "Ti", "Ti", "Ti", "Ti", "Si", "Si", "Si", "Si", "Si", "Si", "Si", "Si", "Si", "Si", "Si", "Si", "Ti", "Ti", "Ti", "Ti", "Ti", "Ti", "Ti", "Ti", "Ti", "Ti", "Ti", "Ti", "Si", "Si", "Si", "Si", "Si", "Si", "Ti", "Ti", "Ti", "Ti", "Ti", "Ti"], "cartesian_positions_angstrom": [[5.419, 6.924, -17.972], [8.215, 5.96, -17.931], [2.482, 11.282, -17.945], [2.404, 1.672, -17.933], [5.335, 10.313, -17.933], [8.264, 2.616, -17.897], [5.361, 2.148, -17.407], [2.459, 6.443, -17.401], [8.241, 10.795, -17.382], [3.911, 4.3, -17.344], [6.754, 12.93, -17.305], [1.069, 8.671, -17.303], [3.627, 8.723, -16.986], [4.203, 12.86, -16.968], [0.654, 0.163, -16.934], [1.36, 4.087, -16.921], [7.16, 8.396, -16.903], [6.45, 4.528, -16.869], [4.356, 6.255, -15.725], [0.599, 6.696, -15.71], [3.518, 2.348, -15.71], [7.176, 1.918, -15.68], [6.425, 10.96, -15.556], [1.364, 10.609, -15.524], [3.87, 10.783, -15.522], [1.027, 2.119, -15.122], [2.46, 12.942, -15.016], [6.795, 6.474, -14.92], [8.28, 4.335, -14.903], [5.321, 8.642, -14.916], [2.51, 8.132, -14.745], [2.459, 4.825, -14.72], [8.212, 12.516, -14.699], [8.203, 9.064, -14.663], [5.317, 0.375, -14.649], [5.364, 3.818, -14.625], [3.381, 2.009, -13.132], [7.541, 1.993, -13.098], [0.395, 6.74, -13.053], [4.339, 6.433, -13.043], [4.286, 10.842, -12.893], [1.153, 3.648, -12.609], [0.026, 10.838, -12.558], [6.812, 4.817, -12.454], [6.568, 8.945, -12.439], [6.516, 12.419, -12.267], [2.261, 11.07, -11.129], [2.346, 6.655, -11.128], [2.023, 4.253, -10.078], [2.224, 0.43, -10.045], [6.548, 7.83, -10.0], [6.5, 3.809, -9.956], [6.511, 0.682, -9.869], [2.239, 8.842, -9.731], [4.285, 4.268, -8.5], [0.088, 0.088, -8.498], [4.299, 0.058, -8.47], [8.559, 8.674, -8.482], [4.537, 8.647, -8.452], [8.625, 4.334, -8.401], [4.318, 2.167, -6.864], [4.325, 6.465, -6.928], [4.386, 10.855, -6.949], [0.016, 2.178, -6.853], [-0.004, 6.523, -6.892], [-0.03, 10.878, -6.963], [6.504, 10.84, -5.366], [6.504, 2.168, -5.366], [6.504, 6.504, -5.366], [2.168, 10.84, -5.366], [2.168, 2.168, -5.366], [2.168, 6.504, -5.366], [6.504, 13.008, -3.833], [6.504, 4.336, -3.833], [6.504, 8.672, -3.833], [2.168, 13.008, -3.833], [2.168, 4.336, -3.833], [2.168, 8.672, -3.833], [0.0, 8.672, -2.3], [0.0, 0.0, -2.3], [0.0, 4.336, -2.3], [4.336, 8.672, -2.3], [4.336, 0.0, -2.3], [4.336, 4.336, -2.3], [0.0, 10.84, -0.766], [0.0, 2.168, -0.766], [0.0, 6.504, -0.766], [4.336, 10.84, -0.766], [4.336, 2.168, -0.766], [4.336, 6.504, -0.766], [2.168, 6.504, 0.766], [2.168, 10.84, 0.766], [2.168, 2.168, 0.766], [6.504, 6.504, 0.766], [6.504, 10.84, 0.766], [6.504, 2.168, 0.766], [2.168, 8.672, 2.3], [2.168, 13.008, 2.3], [2.168, 4.336, 2.3], [6.504, 8.672, 2.3], [6.504, 13.008, 2.3], [6.504, 4.336, 2.3], [4.336, 4.336, 3.833], [4.336, 8.672, 3.833], [4.336, 0.0, 3.833], [0.0, 4.336, 3.833], [0.0, 8.672, 3.833], [0.0, 0.0, 3.833], [4.336, 6.504, 5.366], [4.336, 10.84, 5.366], [4.336, 2.168, 5.366], [0.0, 6.504, 5.366], [0.0, 10.84, 5.366], [0.0, 2.168, 5.366], [6.484, 2.226, 6.85], [6.536, 6.458, 6.883], [6.511, 10.822, 6.863], [2.196, 2.191, 6.925], [2.119, 6.479, 6.936], [2.159, 10.848, 7.023], [6.744, 0.038, 8.283], [6.449, 8.641, 8.381], [6.497, 4.325, 8.452], [2.13, 4.331, 8.503], [2.095, 0.088, 8.582], [2.108, 8.591, 8.593], [4.543, 0.107, 9.643], [4.388, 7.586, 9.736], [4.346, 5.044, 9.899], [8.6, 3.589, 9.954], [8.455, 8.498, 10.04], [8.556, 1.024, 10.099], [2.237, 10.951, 11.338], [5.342, 11.396, 11.718], [2.231, 2.674, 11.818], [5.181, 1.627, 11.808], [2.132, 5.889, 11.965], [8.04, 10.2, 11.983], [8.037, 6.973, 12.077], [1.49, 8.559, 12.302], [5.426, 8.162, 12.336], [4.788, 4.529, 12.392], [8.164, 4.282, 12.398], [7.845, 13.018, 12.416], [2.578, 0.091, 12.715], [3.682, 10.264, 13.894], [6.521, 2.601, 13.966], [6.531, 5.942, 14.004], [0.781, 11.252, 13.998], [0.758, 1.661, 14.017], [3.621, 6.93, 14.074], [6.546, 10.784, 14.233], [5.121, 12.95, 14.309], [3.678, 2.101, 14.312], [2.196, 4.248, 14.346], [0.713, 6.441, 14.364], [7.975, 8.609, 14.379], [1.82, 8.82, 14.813], [8.396, 4.036, 14.912], [7.584, 0.16, 14.909], [4.669, 4.487, 14.929], [5.497, 8.428, 15.015], [2.665, 12.681, 15.035], [4.723, 10.988, 16.182], [5.461, 1.87, 16.216], [8.319, 10.564, 16.213], [1.857, 2.308, 16.23], [7.597, 6.665, 16.245], [2.547, 6.185, 16.249], [7.987, 2.1, 16.629], [2.182, 10.741, 16.634], [5.08, 6.432, 16.646], [6.535, 4.266, 16.67], [3.624, 8.596, 16.683], [0.748, 12.934, 16.69], [0.744, 8.12, 17.148], [6.514, 12.443, 17.183], [0.758, 4.752, 17.212], [3.627, 3.768, 17.212], [3.687, 0.426, 17.239], [6.565, 9.107, 17.25], [7.876, 3.576, 18.809], [2.103, 12.234, 18.808], [4.98, 7.912, 18.816], [5.178, 4.947, 18.812], [8.059, 0.615, 18.802], [2.274, 9.279, 18.808], [7.365, 6.405, 18.793], [1.585, 2.066, 18.786], [4.472, 10.737, 18.769], [5.692, 2.123, 18.782], [8.574, 10.795, 18.777], [2.792, 6.453, 18.796], [0.727, 8.108, 20.427], [3.623, 3.772, 20.429], [6.506, 12.444, 20.414], [0.753, 4.748, 20.428], [3.64, 0.41, 20.432], [6.527, 9.082, 20.436], [6.521, 4.259, 20.932], [0.742, 12.932, 20.922], [3.625, 8.594, 20.934], [5.076, 6.428, 20.997], [7.967, 2.092, 20.986], [2.179, 10.76, 20.993], [7.593, 6.63, 21.347], [1.808, 2.299, 21.345], [4.694, 10.97, 21.338], [2.563, 6.22, 21.354], [5.454, 1.883, 21.344], [8.338, 10.56, 21.339], [1.808, 8.797, 22.762], [4.7, 4.463, 22.752], [7.588, 0.128, 22.733], [8.345, 4.05, 22.745], [2.558, 12.725, 22.754], [5.448, 8.388, 22.758], [7.965, 8.595, 23.093], [2.186, 4.259, 23.107], [5.074, 12.929, 23.099], [0.74, 6.424, 23.179], [3.629, 2.09, 23.171], [6.516, 10.764, 23.165], [6.513, 5.938, 23.668], [0.726, 1.605, 23.671], [3.616, 10.283, 23.675], [3.644, 6.911, 23.683], [6.534, 2.573, 23.671], [0.746, 11.25, 23.662], [2.107, 5.72, 25.297], [4.981, 1.386, 25.286], [7.877, 10.061, 25.271], [8.05, 7.133, 25.278], [2.276, 2.79, 25.29], [5.157, 11.471, 25.29], [1.59, 8.562, 25.339], [4.47, 4.224, 25.311], [7.367, 12.881, 25.276], [8.568, 4.312, 25.289], [2.788, 12.963, 25.321], [5.67, 8.635, 25.319]]}, "structure_relaxed_in_r2scan": {"lattice_angstrom": [[8.672, 0.0, 0.0], [0.0, 13.008, 0.0], [4.034, 4.282, 44.8]], "species": ["Ti", "Ti", "Ti", "Ti", "Ti", "Ti", "Ti", "Ti", "Ti", "Ti", "Ti", "Ti", "Si", "Si", "Si", "Si", "Si", "Si", "Si", "Si", "Si", "Si", "Si", "Si", "Ti", "Ti", "Ti", "Ti", "Ti", "Ti", "Ti", "Ti", "Ti", "Ti", "Ti", "Ti", "Sb", "Sb", "Sb", "Sb", "Sb", "Ga", "Sb", "Ga", "Ga", "Ga", "Ga", "Ga", "Sb", "Sb", "Sb", "Sb", "Sb", "Sb", "Ga", "Ga", "Ga", "Ga", "Ga", "Ga", "Sb", "Sb", "Sb", "Sb", "Sb", "Sb", "Ga", "Ga", "Ga", "Ga", "Ga", "Ga", "Sb", "Sb", "Sb", "Sb", "Sb", "Sb", "Ga", "Ga", "Ga", "Ga", "Ga", "Ga", "Sb", "Sb", "Sb", "Sb", "Sb", "Sb", "Ga", "Ga", "Ga", "Ga", "Ga", "Ga", "Sb", "Sb", "Sb", "Sb", "Sb", "Sb", "Ga", "Ga", "Ga", "Ga", "Ga", "Ga", "Sb", "Sb", "Sb", "Sb", "Sb", "Sb", "Ga", "Ga", "Ga", "Ga", "Ga", "Ga", "Sb", "Sb", "Sb", "Sb", "Sb", "Sb", "Ga", "Ga", "Ga", "Ga", "Ga", "Ga", "Sb", "Sb", "Sb", "Sb", "Sb", "Ga", "Ga", "Ti", "Sb", "Ga", "Ga", "Ga", "Ga", "Ti", "Ti", "Ti", "Ti", "Ti", "Ti", "Ti", "Ti", "Ti", "Ti", "Ti", "Ti", "Si", "Si", "Si", "Si", "Si", "Si", "Si", "Si", "Si", "Si", "Si", "Si", "Ti", "Ti", "Ti", "Ti", "Ti", "Ti", "Ti", "Ti", "Ti", "Ti", "Ti", "Ti", "Si", "Si", "Si", "Si", "Si", "Si", "Ti", "Ti", "Ti", "Ti", "Ti", "Ti", "Ti", "Ti", "Ti", "Ti", "Ti", "Ti", "Ti", "Ti", "Ti", "Ti", "Ti", "Ti", "Si", "Si", "Si", "Si", "Si", "Si", "Si", "Si", "Si", "Si", "Si", "Si", "Ti", "Ti", "Ti", "Ti", "Ti", "Ti", "Ti", "Ti", "Ti", "Ti", "Ti", "Ti", "Si", "Si", "Si", "Si", "Si", "Si", "Ti", "Ti", "Ti", "Ti", "Ti", "Ti"], "cartesian_positions_angstrom": [[5.45, 6.954, -17.974], [8.244, 5.956, -17.899], [2.497, 11.328, -17.935], [2.419, 1.68, -17.922], [5.355, 10.294, -17.94], [8.294, 2.63, -17.859], [5.38, 2.173, -17.395], [2.477, 6.455, -17.39], [8.266, 10.812, -17.379], [3.947, 4.326, -17.31], [6.773, 12.947, -17.269], [1.086, 8.677, -17.274], [3.656, 8.718, -16.989], [4.212, 12.909, -16.981], [0.663, 0.187, -16.907], [1.396, 4.096, -16.882], [7.19, 8.407, -16.893], [6.48, 4.533, -16.834], [4.383, 6.309, -15.723], [0.625, 6.687, -15.682], [3.524, 2.358, -15.705], [7.178, 1.982, -15.652], [6.436, 10.96, -15.548], [1.396, 10.632, -15.507], [3.896, 10.818, -15.553], [1.058, 2.133, -15.087], [2.498, 12.951, -14.979], [6.812, 6.497, -14.883], [8.316, 4.36, -14.825], [5.339, 8.681, -14.913], [2.524, 8.136, -14.757], [2.51, 4.857, -14.693], [8.222, 12.48, -14.686], [8.23, 9.121, -14.672], [5.338, 0.396, -14.679], [5.335, 3.862, -14.599], [3.381, 2.05, -13.131], [7.606, 1.857, -13.097], [0.429, 6.935, -13.046], [4.374, 6.451, -13.055], [4.226, 10.878, -12.913], [1.056, 3.822, -12.623], [-0.059, 10.841, -12.452], [6.993, 4.615, -12.491], [6.547, 8.878, -12.474], [6.435, 12.384, -12.262], [2.241, 11.067, -11.123], [2.37, 6.633, -11.138], [1.996, 4.235, -10.098], [2.198, 0.423, -10.032], [6.527, 7.821, -10.032], [6.487, 3.738, -9.976], [6.482, 0.646, -9.86], [2.238, 8.827, -9.739], [4.274, 4.254, -8.523], [0.074, 0.07, -8.477], [4.264, 0.046, -8.436], [8.544, 8.656, -8.503], [4.54, 8.638, -8.452], [8.605, 4.316, -8.404], [4.317, 2.168, -6.865], [4.326, 6.453, -6.941], [4.381, 10.844, -6.936], [0.013, 2.167, -6.853], [-0.009, 6.513, -6.904], [-0.033, 10.859, -6.963], [6.504, 10.84, -5.366], [6.504, 2.168, -5.366], [6.504, 6.504, -5.366], [2.168, 10.84, -5.366], [2.168, 2.168, -5.366], [2.168, 6.504, -5.366], [6.504, 13.008, -3.833], [6.504, 4.336, -3.833], [6.504, 8.672, -3.833], [2.168, 13.008, -3.833], [2.168, 4.336, -3.833], [2.168, 8.672, -3.833], [0.0, 8.672, -2.3], [0.0, 0.0, -2.3], [0.0, 4.336, -2.3], [4.336, 8.672, -2.3], [4.336, 0.0, -2.3], [4.336, 4.336, -2.3], [0.0, 10.84, -0.766], [0.0, 2.168, -0.766], [0.0, 6.504, -0.766], [4.336, 10.84, -0.766], [4.336, 2.168, -0.766], [4.336, 6.504, -0.766], [2.168, 6.504, 0.766], [2.168, 10.84, 0.766], [2.168, 2.168, 0.766], [6.504, 6.504, 0.766], [6.504, 10.84, 0.766], [6.504, 2.168, 0.766], [2.168, 8.672, 2.3], [2.168, 13.008, 2.3], [2.168, 4.336, 2.3], [6.504, 8.672, 2.3], [6.504, 13.008, 2.3], [6.504, 4.336, 2.3], [4.336, 4.336, 3.833], [4.336, 8.672, 3.833], [4.336, 0.0, 3.833], [0.0, 4.336, 3.833], [0.0, 8.672, 3.833], [0.0, 0.0, 3.833], [4.336, 6.504, 5.366], [4.336, 10.84, 5.366], [4.336, 2.168, 5.366], [0.0, 6.504, 5.366], [0.0, 10.84, 5.366], [0.0, 2.168, 5.366], [6.485, 2.231, 6.84], [6.539, 6.477, 6.862], [6.512, 10.82, 6.863], [2.196, 2.196, 6.916], [2.124, 6.475, 6.936], [2.162, 10.834, 7.02], [6.72, 0.04, 8.283], [6.464, 8.646, 8.391], [6.502, 4.344, 8.424], [2.128, 4.329, 8.505], [2.076, 0.086, 8.553], [2.113, 8.592, 8.616], [4.517, 0.132, 9.65], [4.396, 7.558, 9.689], [4.363, 5.005, 9.896], [8.578, 3.56, 9.913], [8.46, 8.463, 10.073], [8.545, 1.017, 10.004], [2.328, 10.939, 11.404], [5.369, 11.362, 11.783], [2.22, 2.792, 11.934], [5.14, 1.506, 11.909], [2.137, 5.899, 12.042], [8.053, 10.243, 12.001], [8.046, 6.894, 12.034], [1.46, 8.548, 12.29], [5.374, 8.076, 12.319], [4.965, 4.454, 12.298], [7.993, 4.272, 12.32], [8.226, 12.95, 12.279], [2.456, 0.151, 12.684], [3.695, 10.206, 13.93], [6.505, 2.599, 14.01], [6.51, 5.961, 14.035], [0.781, 11.262, 14.028], [0.75, 1.669, 14.053], [3.593, 6.956, 14.125], [6.534, 10.76, 14.27], [5.102, 12.916, 14.366], [3.66, 2.105, 14.352], [2.183, 4.272, 14.423], [0.699, 6.453, 14.395], [7.964, 8.604, 14.364], [1.791, 8.833, 14.817], [8.368, 4.07, 14.875], [7.57, 0.144, 14.84], [4.664, 4.467, 14.896], [5.502, 8.428, 15.015], [2.652, 12.702, 15.018], [4.716, 10.976, 16.213], [5.451, 1.87, 16.249], [8.32, 10.55, 16.226], [1.853, 2.294, 16.268], [7.58, 6.684, 16.266], [2.528, 6.19, 16.29], [7.978, 2.104, 16.609], [2.179, 10.75, 16.632], [5.064, 6.424, 16.642], [6.522, 4.269, 16.658], [3.619, 8.594, 16.672], [0.728, 12.933, 16.673], [0.743, 8.108, 17.158], [6.515, 12.436, 17.171], [0.737, 4.757, 17.215], [3.621, 3.763, 17.222], [3.673, 0.426, 17.237], [6.551, 9.124, 17.264], [7.874, 3.572, 18.809], [2.101, 12.24, 18.811], [4.981, 7.912, 18.818], [5.164, 4.943, 18.82], [8.041, 0.617, 18.799], [2.261, 9.28, 18.812], [7.338, 6.401, 18.808], [1.561, 2.055, 18.806], [4.452, 10.732, 18.786], [5.702, 2.13, 18.8], [8.583, 10.801, 18.788], [2.802, 6.459, 18.819], [0.731, 8.112, 20.455], [3.627, 3.776, 20.461], [6.512, 12.446, 20.442], [0.74, 4.741, 20.454], [3.624, 0.405, 20.461], [6.511, 9.072, 20.467], [6.516, 4.256, 20.933], [0.735, 12.931, 20.922], [3.62, 8.59, 20.938], [5.071, 6.426, 20.999], [7.963, 2.09, 20.987], [2.174, 10.759, 20.996], [7.596, 6.624, 21.351], [1.814, 2.293, 21.351], [4.695, 10.968, 21.343], [2.55, 6.221, 21.359], [5.441, 1.886, 21.348], [8.324, 10.562, 21.336], [1.809, 8.794, 22.784], [4.702, 4.459, 22.775], [7.59, 0.124, 22.751], [8.334, 4.054, 22.759], [2.548, 12.729, 22.772], [5.439, 8.388, 22.781], [7.961, 8.594, 23.107], [2.181, 4.259, 23.121], [5.07, 12.927, 23.114], [0.74, 6.426, 23.205], [3.627, 2.089, 23.207], [6.512, 10.761, 23.189], [6.519, 5.942, 23.659], [0.726, 1.608, 23.666], [3.618, 10.284, 23.663], [3.631, 6.903, 23.673], [6.526, 2.569, 23.668], [0.731, 11.245, 23.645], [2.128, 5.702, 25.319], [5.008, 1.362, 25.303], [7.893, 10.042, 25.286], [8.026, 7.152, 25.296], [2.245, 2.813, 25.306], [5.13, 11.477, 25.309], [1.582, 8.56, 25.355], [4.454, 4.203, 25.324], [7.358, 12.856, 25.282], [8.567, 4.328, 25.289], [2.798, 12.973, 25.327], [5.673, 8.636, 25.338]]}}, {"contact_face": "(11-21)", "contact_strains_percent": [-3.0, -4.9], "area_angstrom2": 75.2, "formula": "Ga32Sb36Si24Ti48", "electron_barrier_eV": 0.36, "hole_barrier_eV": 0.18, "interface_energy_J_per_m2": 0.84, "rough_electron_barriers_at_the_semiconductors_upper_and_lower_faces_from_the_field_in_its_middle_eV": [0.41, 0.31], "k_mesh": [4, 4, 1], "largest_force_eV_per_angstrom": 0.081, "relaxation_settled": true, "thickest_mixed_layer_angstrom": 0.0, "contact_atoms": 72, "contact_atoms_over_3.6_angstrom_from_the_semiconductors": 48, "structure_from_the_learned_potential": {"lattice_angstrom": [[8.672, 0.0, 0.0], [0.0, 8.672, 0.0], [-3.268, -3.557, 39.944]], "species": ["Ti", "Si", "Si", "Si", "Ti", "Ti", "Si", "Si", "Si", "Ti", "Ti", "Ti", "Ti", "Ti", "Ti", "Ti", "Ti", "Sb", "Sb", "Ga", "Sb", "Sb", "Ga", "Ga", "Ga", "Sb", "Sb", "Sb", "Sb", "Ga", "Ga", "Ga", "Ga", "Sb", "Sb", "Sb", "Sb", "Ga", "Ga", "Ga", "Ga", "Sb", "Sb", "Sb", "Sb", "Ga", "Ga", "Ga", "Ga", "Sb", "Sb", "Sb", "Sb", "Ga", "Ga", "Ga", "Ga", "Sb", "Sb", "Sb", "Sb", "Ga", "Ga", "Ga", "Ga", "Sb", "Sb", "Sb", "Sb", "Ga", "Ga", "Ga", "Ga", "Sb", "Sb", "Sb", "Sb", "Ga", "Ga", "Ga", "Ga", "Sb", "Sb", "Sb", "Sb", "Ti", "Ti", "Ti", "Ti", "Ti", "Ti", "Ti", "Si", "Si", "Ti", "Si", "Ti", "Ti", "Si", "Si", "Si", "Ti", "Ti", "Ti", "Ti", "Ti", "Ti", "Ti", "Ti", "Si", "Si", "Si", "Ti", "Ti", "Si", "Si", "Si", "Ti", "Ti", "Ti", "Ti", "Ti", "Ti", "Ti", "Ti", "Si", "Si", "Si", "Ti", "Ti", "Si", "Si", "Si", "Ti", "Ti", "Ti", "Ti", "Ti", "Ti", "Ti"], "cartesian_positions_angstrom": [[0.186, 2.293, -16.966], [2.074, 0.693, -16.57], [7.259, 4.183, -16.516], [7.042, 0.463, -16.187], [4.542, 0.903, -16.029], [7.455, 6.64, -15.984], [4.938, 7.036, -15.956], [1.295, 6.777, -15.673], [4.68, 3.414, -15.665], [3.129, 5.235, -15.154], [2.278, 2.41, -14.763], [0.326, 4.372, -14.685], [6.816, 2.389, -14.633], [0.292, 0.27, -14.612], [3.105, 8.08, -14.476], [5.931, 5.238, -14.367], [6.071, 8.163, -13.882], [8.282, 6.555, -13.129], [4.384, 1.558, -13.136], [2.504, 4.022, -12.66], [0.062, 2.188, -12.596], [3.863, 6.341, -12.456], [6.41, 3.554, -12.308], [1.809, 0.005, -12.306], [6.274, 6.641, -11.244], [6.466, 0.387, -10.168], [2.244, 3.596, -9.973], [6.51, 4.409, -9.855], [2.147, 0.65, -9.762], [8.522, 0.041, -8.504], [4.446, 0.022, -8.502], [0.088, 4.267, -8.463], [4.308, 4.251, -8.407], [4.311, 6.502, -6.965], [4.358, 2.12, -6.845], [0.031, 6.509, -6.984], [-0.026, 2.148, -6.863], [6.504, 2.168, -5.366], [6.504, 6.504, -5.366], [2.168, 2.168, -5.366], [2.168, 6.504, -5.366], [6.504, 4.336, -3.833], [6.504, 8.672, -3.833], [2.168, 4.336, -3.833], [2.168, 8.672, -3.833], [0.0, 0.0, -2.3], [0.0, 4.336, -2.3], [4.336, 0.0, -2.3], [4.336, 4.336, -2.3], [0.0, 2.168, -0.766], [0.0, 6.504, -0.766], [4.336, 2.168, -0.766], [4.336, 6.504, -0.766], [2.168, 6.504, 0.766], [2.168, 2.168, 0.766], [6.504, 6.504, 0.766], [6.504, 2.168, 0.766], [2.168, 8.672, 2.3], [2.168, 4.336, 2.3], [6.504, 8.672, 2.3], [6.504, 4.336, 2.3], [4.336, 4.336, 3.833], [4.336, 0.0, 3.833], [0.0, 4.336, 3.833], [0.0, 0.0, 3.833], [4.336, 6.504, 5.366], [4.336, 2.168, 5.366], [0.0, 6.504, 5.366], [0.0, 2.168, 5.366], [6.486, 2.207, 6.903], [6.502, 6.61, 6.926], [2.18, 2.115, 6.911], [2.156, 6.386, 6.907], [6.961, 0.112, 8.38], [2.31, 8.568, 8.412], [6.343, 4.41, 8.469], [2.154, 4.235, 8.52], [4.672, 0.106, 9.627], [8.529, 3.992, 9.916], [4.254, 4.654, 10.213], [1.561, 8.557, 10.911], [8.107, 1.571, 11.14], [5.656, 7.23, 11.592], [4.059, 2.107, 11.572], [0.545, 6.004, 11.609], [2.492, 4.22, 12.403], [2.931, 7.15, 12.769], [5.335, 4.611, 12.774], [8.272, 3.553, 13.072], [1.658, 1.366, 13.092], [8.121, 7.949, 13.185], [6.172, 1.262, 13.218], [7.226, 5.566, 14.231], [3.751, 0.367, 14.248], [5.444, 7.261, 14.28], [3.602, 5.39, 14.459], [3.998, 2.876, 14.471], [1.086, 5.8, 14.474], [1.483, 3.288, 14.644], [6.46, 3.094, 14.944], [1.264, 8.25, 14.974], [8.297, 1.435, 15.421], [5.424, 0.752, 16.131], [7.608, 7.233, 16.128], [2.53, 1.49, 16.148], [8.356, 4.347, 16.148], [5.43, 5.12, 16.216], [3.321, 7.226, 16.219], [2.561, 4.369, 16.784], [4.411, 2.836, 17.203], [1.029, 6.224, 17.201], [0.729, 2.539, 17.595], [1.132, 0.031, 17.662], [6.892, 2.944, 17.66], [7.302, 0.442, 17.796], [3.603, 0.194, 18.156], [7.056, 5.414, 18.153], [5.484, 7.293, 18.517], [2.613, 6.51, 19.194], [4.699, 4.423, 19.195], [8.43, 7.282, 19.218], [5.469, 1.57, 19.223], [2.617, 2.35, 19.262], [0.538, 4.425, 19.258], [8.423, 1.559, 19.914], [1.62, 8.672, 20.289], [6.861, 3.426, 20.29], [6.608, 8.417, 20.638], [6.988, 5.903, 20.758], [4.096, 0.13, 20.776], [4.477, 6.288, 20.873], [0.79, 6.028, 21.26], [4.215, 2.599, 21.273], [2.655, 4.464, 21.651], [8.484, 3.673, 22.262], [1.869, 1.622, 22.266], [5.588, 4.465, 22.308], [2.66, 7.409, 22.313], [8.465, 8.194, 22.346], [6.372, 1.585, 22.361]]}, "structure_relaxed_in_r2scan": {"lattice_angstrom": [[8.672, 0.0, 0.0], [0.0, 8.672, 0.0], [-3.237, -3.524, 39.939]], "species": ["Ti", "Si", "Si", "Si", "Ti", "Ti", "Si", "Si", "Si", "Ti", "Ti", "Ti", "Ti", "Ti", "Ti", "Ti", "Ti", "Sb", "Sb", "Ga", "Sb", "Sb", "Ga", "Ga", "Ga", "Sb", "Sb", "Sb", "Sb", "Ga", "Ga", "Ga", "Ga", "Sb", "Sb", "Sb", "Sb", "Ga", "Ga", "Ga", "Ga", "Sb", "Sb", "Sb", "Sb", "Ga", "Ga", "Ga", "Ga", "Sb", "Sb", "Sb", "Sb", "Ga", "Ga", "Ga", "Ga", "Sb", "Sb", "Sb", "Sb", "Ga", "Ga", "Ga", "Ga", "Sb", "Sb", "Sb", "Sb", "Ga", "Ga", "Ga", "Ga", "Sb", "Sb", "Sb", "Sb", "Ga", "Ga", "Ga", "Ga", "Sb", "Sb", "Sb", "Sb", "Ti", "Ti", "Ti", "Ti", "Ti", "Ti", "Ti", "Si", "Si", "Ti", "Si", "Ti", "Ti", "Si", "Si", "Si", "Ti", "Ti", "Ti", "Ti", "Ti", "Ti", "Ti", "Ti", "Si", "Si", "Si", "Ti", "Ti", "Si", "Si", "Si", "Ti", "Ti", "Ti", "Ti", "Ti", "Ti", "Ti", "Ti", "Si", "Si", "Si", "Ti", "Ti", "Si", "Si", "Si", "Ti", "Ti", "Ti", "Ti", "Ti", "Ti", "Ti"], "cartesian_positions_angstrom": [[0.159, 2.266, -16.968], [2.076, 0.708, -16.568], [7.27, 4.178, -16.532], [7.024, 0.442, -16.187], [4.534, 0.895, -16.026], [7.456, 6.622, -15.982], [4.938, 7.029, -15.98], [1.304, 6.747, -15.679], [4.657, 3.408, -15.677], [3.172, 5.262, -15.103], [2.28, 2.409, -14.739], [0.329, 4.366, -14.707], [6.831, 2.392, -14.653], [0.289, 0.26, -14.631], [3.103, 8.068, -14.502], [5.935, 5.208, -14.398], [6.071, 8.135, -13.877], [8.292, 6.536, -13.121], [4.411, 1.535, -13.144], [2.467, 4.032, -12.671], [0.071, 2.199, -12.614], [3.914, 6.37, -12.43], [6.39, 3.535, -12.33], [1.798, 0.053, -12.349], [6.297, 6.697, -11.199], [6.472, 0.442, -10.145], [2.228, 3.603, -9.978], [6.498, 4.415, -9.882], [2.162, 0.66, -9.794], [8.536, 0.051, -8.496], [4.45, 0.028, -8.491], [0.075, 4.271, -8.46], [4.294, 4.261, -8.404], [4.308, 6.507, -6.955], [4.36, 2.127, -6.847], [0.032, 6.512, -6.975], [-0.026, 2.15, -6.86], [6.504, 2.168, -5.366], [6.504, 6.504, -5.366], [2.168, 2.168, -5.366], [2.168, 6.504, -5.366], [6.504, 4.336, -3.833], [6.504, 8.672, -3.833], [2.168, 4.336, -3.833], [2.168, 8.672, -3.833], [0.0, 0.0, -2.3], [0.0, 4.336, -2.3], [4.336, 0.0, -2.3], [4.336, 4.336, -2.3], [0.0, 2.168, -0.766], [0.0, 6.504, -0.766], [4.336, 2.168, -0.766], [4.336, 6.504, -0.766], [2.168, 6.504, 0.766], [2.168, 2.168, 0.766], [6.504, 6.504, 0.766], [6.504, 2.168, 0.766], [2.168, 8.672, 2.3], [2.168, 4.336, 2.3], [6.504, 8.672, 2.3], [6.504, 4.336, 2.3], [4.336, 4.336, 3.833], [4.336, 0.0, 3.833], [0.0, 4.336, 3.833], [0.0, 0.0, 3.833], [4.336, 6.504, 5.366], [4.336, 2.168, 5.366], [0.0, 6.504, 5.366], [0.0, 2.168, 5.366], [6.489, 2.195, 6.888], [6.488, 6.614, 6.918], [2.179, 2.126, 6.91], [2.161, 6.39, 6.916], [7.018, 0.1, 8.356], [2.316, 8.585, 8.42], [6.33, 4.398, 8.458], [2.142, 4.235, 8.531], [4.718, 0.115, 9.6], [8.511, 3.988, 9.921], [4.251, 4.627, 10.22], [1.576, 8.566, 10.929], [8.084, 1.569, 11.169], [5.637, 7.234, 11.612], [4.077, 2.073, 11.615], [0.576, 5.965, 11.62], [2.498, 4.202, 12.443], [2.921, 7.132, 12.811], [5.314, 4.616, 12.772], [8.277, 3.537, 13.105], [1.631, 1.383, 13.092], [8.106, 7.938, 13.151], [6.204, 1.224, 13.25], [7.198, 5.546, 14.251], [3.732, 0.343, 14.256], [5.404, 7.229, 14.323], [3.58, 5.368, 14.494], [4.011, 2.859, 14.478], [1.068, 5.793, 14.483], [1.504, 3.299, 14.668], [6.471, 3.086, 14.952], [1.265, 8.251, 14.937], [8.325, 1.458, 15.444], [5.436, 0.761, 16.128], [7.618, 7.257, 16.105], [2.521, 1.487, 16.144], [8.358, 4.338, 16.15], [5.416, 5.103, 16.229], [3.293, 7.215, 16.231], [2.557, 4.367, 16.802], [4.399, 2.827, 17.238], [1.018, 6.215, 17.23], [0.733, 2.544, 17.622], [1.137, 0.032, 17.664], [6.891, 2.95, 17.666], [7.311, 0.45, 17.778], [3.61, 0.205, 18.148], [7.068, 5.424, 18.147], [5.494, 7.306, 18.499], [2.621, 6.527, 19.194], [4.716, 4.431, 19.197], [8.433, 7.301, 19.223], [5.491, 1.568, 19.226], [2.627, 2.343, 19.273], [0.534, 4.44, 19.269], [8.408, 1.545, 19.912], [1.626, 8.684, 20.296], [6.872, 3.434, 20.3], [6.607, 8.416, 20.649], [6.998, 5.912, 20.759], [4.104, 0.139, 20.766], [4.485, 6.295, 20.865], [0.805, 6.047, 21.252], [4.236, 2.618, 21.261], [2.679, 4.49, 21.641], [8.505, 3.711, 22.256], [1.9, 1.644, 22.248], [5.617, 4.487, 22.324], [2.681, 7.433, 22.318], [8.471, 8.211, 22.333], [6.387, 1.601, 22.343]]}}], "notes_on_the_results": {"notes": ["in cell 2 the two interfaces together are rich in the semiconductor's anions, as the search could choose among a face's endings and add atoms; a real contact with fewer to draw on could have another barrier", "the chemical potentials given are in the middle of the range that the two crystals allow; the search could add or remove atoms at those, as if from a reservoir, and the interface energy includes what that gained; had the two crystals been their only source, with pure elements left over, the same cells would give about 1.5 J/m², or less if those elements reacted in turn", "the calculated gap is 0.2 to 0.4 eV narrower than the measured one"]}, "run_times": ["structure search with the learned potential PET-MAD, 2 runs (140 to 241 atoms): 1,036 to 1,434 s each on 16 vCPUs (AMD EPYC).", "r²SCAN relaxation in our DFT code (241 atoms): 292 s on 60 vCPUs (AMD EPYC).", "r²SCAN single point in our DFT code (241 atoms): 605 s on 60 vCPUs (AMD EPYC).", "r²SCAN relaxation in our DFT code (140 atoms): 123 s on 16 vCPUs (AMD EPYC).", "r²SCAN single point in our DFT code (140 atoms): 153 s on 60 vCPUs (AMD EPYC)."]}